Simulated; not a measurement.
{"material": "amorphous HfSiO₄", "defect": "Nb in place of Si", "method": "These results are calculated by density functional theory, in the hybrid HSE06 unless a key names another functional. The film is modelled by 6 periodic cells, with no surface, which were chosen from 8 for a low energy, a wide gap and few dangling bonds. First the learned potential PET-MAD-S 1.6 quenched them from the melt at about 70 K/ps, with springs to keep hot anions from pairing. r²SCAN then aged each by keeping whichever of over 100 local disturbances lowered it, and r²SCAN+rVV10 relaxed it to zero stress. Plain r²SCAN then relaxed its atoms once more. Each site is a random Si atom of a cell. The film only relaxes about the defect, and isn't melted or annealed with it, so an impurity that was there during growth may be bonded otherwise. Our plane-wave PAW DFT code relaxed each charge at fixed volume and spin, first in r²SCAN (500 eV) from distorted starts and from the neighbouring charges' structures, and then in HSE06 (450 eV) from the best of those, at Γ. Spin–orbit coupling and zero-point motion are left out. Charged cells have Kumagai and Oba's correction, and vertical levels that of Gake et al., both in our own code, with the film's dielectric constants from perturbation theory in r²SCAN, at Γ in one to three of its cells.", "known_error": "In our tests, mostly on vacancies, H and main-group guests in oxides and nitrides, a site's thermodynamic level in HSE06 moved by 0.05 eV in VASP at the same structures (root mean square), by 0.2 in a cell four times as large, and by 0.2 with 60% more starts, which moved a mean of six sites by 0.1. Most hardly moved, and a few by 1 eV or more. Those starts moved HSE06's vertical levels by 0.4 eV, and formation energies in both HSE06 and r²SCAN by 0.2, apart from two sites in Si₃N₄. Where we compared them, HSE06's gaps of such cells lay from about 1.5 eV under measured ones (SiO₂ and AlN) to about 1 over (Nb₂O₅), so whether a level near an edge is in a real film's gap isn't settled.", "check_against_measurements": "In HSE06, eleven vertical levels in amorphous oxides were 0.9 eV from measured absorption, photoemission and detrapping energies (root mean square), which misses our bar of 0.6, though an absorption also has the attraction that these leave out. The error in a change was 1.2 eV, against 2.1 for predicting none. HSE06's thermodynamic levels in two silicate glasses failed against redox potentials in melts: under 80% of pairs were in order, and changes were worse than predicting none. A melt compensates each charge and these cells don't, and the errors follow the defect's charge, by about 1 eV for each unit.", "definitions": "A level is the Fermi level at which two relaxed charges are equal in energy, whatever barrier lies between them. A vertical level keeps the atoms of its first charge, and has no attraction between electron and hole. Each method's edges are its own highest filled and lowest empty levels of the same cell with nothing added. They can be tail states, and they and the film's own traps can lie on the miscoordinated atoms that a fast quench leaves. U is the level at which a charge gains an electron less that at which it loses one. It is given only at sites where every carrier is on or beside the defect, and the spin on the Nb changes in both steps with no bond between anions made or broken, so its mean needn't be the difference of the mean levels. A carrier counts as spread if under about half of it lies in a sphere of 15 atoms' volume. So small a cell can't hold a shallow, hydrogen-like state. A state with no unpaired electron is spin-restricted. Each method has its own state of each charge, which is the lowest that it found, except that one with a spread carrier has to be 0.7 eV lower to count, and one with a carrier trapped elsewhere 0.5 eV. Charges that weren't tried can be lower, as the film itself can trap further carriers. A bond is any contact within 0.45 Å of the covalent radii's sum that no third atom bridges at over 80°. Formation energies have the Fermi level at the method's own valence edge, and exchange atoms with bcc Nb and Si. They leave out what the glass itself gained, where undoing the defect shows a gain. If the Nb held all the change, its formal valence would be the charge plus 4. An atom's spin or share is that in its Voronoi cell.", "charges_tried": ["+1", "0", "−1"], "site": "3 of 6", "place_angstrom": [9.3, 4.13, 7.3], "bonds_of_the_Si_that_was_there_in_r2scan": "O at 1.62, O at 1.62, O at 1.63, O at 1.66 Å", "the_host_cells_atoms_by_number_of_bonds_in_r2scan": {"Hf": {"5": 3, "6": 9, "7": 6}, "O": {"2": 35, "3": 35, "4": 2}, "Si": {"4": 18}}, "structure_before_relaxing_made_from_the_r2scan_host": {"lattice_angstrom": [[11.518, -0.113, 0.34], [-0.113, 11.461, 0.199], [0.34, 0.199, 11.289]], "positions_angstrom": {"Hf1": [7.66, 9.2, 2.18], "Hf2": [6.88, 6.23, 3.73], "Hf3": [9.66, 10.24, 7.6], "Hf4": [7.88, 3.55, 4.8], "Hf5": [10.28, 5.76, 9.98], "Hf6": [1.87, 8.16, 2.47], "Hf7": [10.61, 1.58, 5.61], "Hf8": [9.3, 8.92, 10.45], "Hf9": [7.27, 6.75, 11.38], "Hf10": [7.3, 0.22, 5.04], "Hf11": [2.53, 3.62, 5.85], "Hf12": [1.2, 1.51, 1.29], "Hf13": [2.42, 6.29, 8.42], "Hf14": [11.29, 7.45, 7.28], "Hf15": [5.84, 5.38, 6.86], "Hf16": [1.48, 0.86, 7.5], "Hf17": [9.59, 0.59, 2.69], "Hf18": [4.98, 1.98, 6.75], "O19": [6.54, 9.59, 6.0], "O20": [5.34, 0.03, 6.17], "O21": [5.98, 5.49, 8.83], "O22": [7.21, 1.67, 10.68], "O23": [5.86, 9.75, 2.57], "O24": [10.62, 7.07, 11.47], "O25": [10.53, 7.1, 2.91], "O26": [0.44, 6.56, 8.76], "O27": [6.72, 6.99, 5.91], "O28": [11.37, 9.42, 6.47], "O29": [9.76, 3.47, 5.84], "O30": [6.53, 2.09, 5.36], "O31": [7.47, 4.14, 2.76], "O32": [2.27, 10.68, 8.38], "O33": [4.5, 3.94, 6.6], "O34": [4.78, 9.69, 8.24], "O35": [9.92, 5.5, 7.9], "O36": [4.1, 11.14, 3.84], "O37": [10.92, 6.75, 5.5], "O38": [9.6, 9.0, 1.24], "O39": [0.94, 3.48, 1.36], "O40": [8.79, 10.44, 9.35], "O41": [4.07, 6.64, 6.83], "O42": [8.59, 7.06, 9.86], "O43": [3.47, 5.2, 9.66], "O44": [3.64, 10.18, 10.57], "O45": [4.86, 0.98, 9.79], "O46": [3.94, 9.11, 5.83], "O47": [4.98, 6.28, 3.23], "O48": [0.95, 9.36, 3.75], "O49": [2.9, 8.11, 9.14], "O50": [2.88, 7.24, 4.4], "O51": [5.47, 6.03, 11.29], "O52": [6.28, 4.71, 4.91], "O53": [9.72, 2.86, 8.24], "O54": [4.51, 0.02, 1.01], "O55": [0.67, 8.42, 0.95], "O56": [7.76, 8.18, 4.07], "O57": [0.88, 2.35, 5.79], "O58": [3.36, 9.27, 2.07], "O59": [7.47, 6.99, 1.95], "O60": [11.11, 0.34, 1.5], "O61": [1.78, 7.71, 6.72], "O62": [3.01, 4.6, 4.2], "O63": [3.63, 1.87, 4.95], "O64": [3.06, 2.02, 7.4], "O65": [8.87, 5.54, 4.36], "O66": [5.37, 3.51, 10.48], "O67": [1.83, 4.95, 7.04], "O68": [8.08, 4.77, 0.2], "O69": [8.18, 10.69, 3.71], "O70": [2.5, 6.3, 2.16], "O71": [0.56, 1.94, 8.87], "O72": [9.82, 1.42, 10.4], "O73": [8.67, 0.18, 6.36], "O74": [10.49, 8.63, 8.75], "O75": [10.81, 3.91, 10.33], "O76": [2.63, 1.03, 11.13], "O77": [8.84, 8.62, 6.59], "O78": [10.95, 2.26, 3.45], "O79": [10.83, 11.32, 4.65], "O80": [7.52, 8.84, 11.43], "O81": [8.19, 11.25, 1.25], "O82": [11.07, 0.33, 7.19], "O83": [8.67, 1.66, 4.22], "O84": [1.79, 11.28, 5.4], "O85": [9.98, 4.26, 1.9], "O86": [8.54, 2.22, 1.32], "O87": [6.26, 2.34, 8.23], "O88": [11.47, 4.84, 3.86], "O89": [7.74, 4.32, 6.9], "O90": [2.12, 1.01, 2.9], "Si91": [3.19, 7.68, 5.93], "Si92": [7.57, 8.34, 5.68], "Si93": [10.4, 6.05, 4.17], "Si94": [11.27, 3.71, 2.73], "Si95": [10.69, 7.78, 1.45], "Si96": [8.47, 3.89, 1.51], "Si97": [5.95, 2.17, 9.79], "Si98": [3.33, 9.64, 9.08], "Si99": [4.42, 10.41, 2.42], "Si100": [5.05, 9.92, 6.68], "Si101": [5.02, 5.05, 10.07], "Si102": [3.41, 5.94, 3.43], "Si103": [0.46, 10.37, 4.87], "Si104": [4.0, 0.22, 10.91], "Si105": [8.57, 1.3, 11.39], "Si106": [2.99, 0.63, 4.18], "Si107": [10.66, 2.5, 9.55], "Nb108": [9.3, 4.13, 7.3]}}, "gap_in_hse06_ev": 6.04, "gap_in_r2scan_ev": 4.88, "levels": [{"charges": "+1/0", "above_valence_edge_in_hse06_ev": 3.79, "below_conduction_edge_in_hse06_ev": 2.24, "above_valence_edge_in_r2scan_ev": 3.11}, {"charges": "0/−1", "above_valence_edge_in_hse06_ev": 4.7, "below_conduction_edge_in_hse06_ev": 1.34, "above_valence_edge_in_r2scan_ev": 3.9}], "vertical_levels": [{"from_charge": "+1", "to_charge": "0", "above_valence_edge_in_hse06_ev": 5.14, "below_conduction_edge_in_hse06_ev": 0.9}, {"from_charge": "0", "to_charge": "+1", "above_valence_edge_in_hse06_ev": 2.41, "below_conduction_edge_in_hse06_ev": 3.63}, {"from_charge": "−1", "to_charge": "0", "above_valence_edge_in_hse06_ev": 3.18, "below_conduction_edge_in_hse06_ev": 2.86}], "u_by_charge_in_hse06_ev": {"0": 0.91}, "states_in_hse06": [{"charge": "+1", "unpaired_electrons": 0, "lowest_of_the_charges_tried_at_fermi_levels": "below 3.79 eV", "formation_energy_in_r2scan_ev": -1.71, "correction_included_in_hse06_ev": 0.3, "bonds_of_the_added_Nb": "O at 1.74, O at 1.90, O at 1.91, O at 2.11, O at 2.21, O at 2.41 Å", "other_minima": [{"uncorrected_energy_over_this_in_hse06_ev": 0.2, "unpaired_electrons": 0}], "unpaired_electrons_tried_in_either_method": [0], "starts": {"HSE06": 2, "r²SCAN": 9}, "largest_force_ev_per_angstrom": 0.029, "relaxed_positions_of_atoms_that_moved_over_0.15_angstrom": {"Hf1": [7.74, 9.03, 2.3], "Hf2": [6.86, 6.06, 3.79], "Hf3": [9.48, 10.3, 7.44], "Hf4": [7.77, 3.15, 4.33], "Hf5": [10.37, 5.95, 10.19], "Hf6": [2.17, 8.24, 2.48], "Hf8": [9.12, 9.41, 10.46], "Hf9": [7.29, 6.9, 11.4], "Hf10": [7.18, 0.0, 4.58], "Hf12": [1.34, 1.57, 1.18], "Hf14": [11.23, 7.63, 7.49], "Hf17": [9.62, 0.52, 2.3], "Hf18": [4.98, 1.88, 6.58], "O20": [5.31, -0.08, 5.95], "O21": [5.83, 5.55, 8.81], "O22": [7.27, 1.83, 10.47], "O23": [6.16, 10.23, 3.02], "O24": [10.98, 6.78, 11.84], "O25": [10.51, 7.17, 3.17], "O26": [0.49, 6.83, 8.87], "O27": [6.65, 6.85, 5.9], "O29": [9.34, 3.04, 5.57], "O30": [6.55, 1.85, 5.21], "O31": [7.42, 4.16, 2.53], "O35": [9.9, 6.08, 8.12], "O36": [3.94, 11.18, 3.74], "O37": [10.78, 6.3, 5.81], "O38": [9.59, 8.83, 1.26], "O40": [8.39, 10.52, 9.06], "O42": [8.79, 7.43, 10.15], "O43": [3.4, 5.27, 9.81], "O45": [5.02, 0.93, 9.69], "O47": [4.96, 6.08, 3.39], "O48": [1.22, 9.36, 3.81], "O52": [6.46, 4.48, 4.98], "O53": [10.39, 3.41, 7.8], "O54": [4.78, -0.08, 0.95], "O55": [0.71, 8.52, 1.2], "O56": [7.71, 8.05, 4.15], "O58": [3.88, 9.1, 2.12], "O60": [11.27, 0.41, 1.28], "O62": [2.84, 4.57, 4.23], "O64": [3.08, 1.87, 7.3], "O65": [8.9, 5.39, 4.54], "O67": [1.8, 4.87, 7.19], "O68": [8.16, 4.94, 0.06], "O69": [8.64, 10.44, 3.4], "O71": [0.72, 2.04, 8.79], "O72": [9.76, 1.76, 9.77], "O73": [8.72, 0.07, 5.81], "O74": [10.47, 9.03, 8.84], "O75": [10.95, 4.07, 10.23], "O76": [2.94, 1.11, 11.17], "O77": [8.84, 8.45, 6.63], "O78": [10.58, 2.23, 3.35], "O79": [10.99, 11.33, 4.54], "O80": [7.42, 9.0, 11.62], "O81": [8.55, 11.35, 0.64], "O83": [8.01, 1.38, 3.32], "O86": [8.7, 2.35, 0.92], "O87": [6.18, 2.48, 8.07], "O89": [7.84, 4.72, 7.17], "O90": [1.99, 1.11, 2.92], "Si92": [7.54, 8.19, 5.76], "Si95": [10.78, 7.74, 1.62], "Si96": [8.48, 3.95, 1.3], "Si97": [5.95, 2.25, 9.64], "Si99": [4.63, 10.47, 2.47], "Si104": [4.22, 0.21, 10.88], "Si105": [8.73, 1.5, 10.95], "Si107": [10.9, 2.8, 9.25], "Nb108": [9.54, 4.76, 6.78]}}, {"charge": "0", "unpaired_electrons": 1, "carriers": "on or beside the defect", "lowest_of_the_charges_tried_at_fermi_levels": "above 3.79 eV and below 4.70 eV", "formation_energy_in_r2scan_ev": 1.4, "bonds_of_the_added_Nb": "O at 1.76, O at 1.99, O at 2.02, O at 2.12, O at 2.24 Å", "atoms_with_most_spin": [{"atom": "Nb108", "spin": 0.78}], "other_minima": [{"uncorrected_energy_over_this_in_hse06_ev": 0.27, "unpaired_electrons": 1}], "unpaired_electrons_tried_in_either_method": [1], "starts": {"HSE06": 2, "r²SCAN": 10}, "largest_force_ev_per_angstrom": 0.041, "relaxed_positions_of_atoms_that_moved_over_0.15_angstrom": {"Hf3": [9.49, 10.3, 7.45], "Hf4": [7.75, 3.25, 4.28], "Hf5": [10.39, 5.88, 10.21], "Hf6": [2.12, 8.28, 2.49], "Hf8": [9.17, 9.39, 10.48], "Hf9": [7.29, 6.92, 11.38], "Hf10": [7.2, 0.05, 4.61], "Hf12": [1.29, 1.59, 1.18], "Hf14": [11.21, 7.59, 7.52], "Hf17": [9.76, 0.47, 2.57], "Hf18": [5.01, 1.91, 6.58], "O20": [5.31, -0.05, 5.96], "O21": [5.84, 5.59, 8.79], "O22": [7.28, 1.65, 10.46], "O23": [6.14, 10.29, 3.01], "O24": [10.97, 6.73, 11.89], "O25": [10.59, 7.21, 3.22], "O26": [0.53, 6.81, 8.93], "O28": [11.25, 9.39, 6.33], "O29": [9.33, 3.14, 5.48], "O30": [6.53, 1.91, 5.17], "O31": [7.31, 4.14, 2.45], "O35": [9.93, 6.13, 8.22], "O36": [3.9, 11.18, 3.77], "O37": [10.62, 6.26, 5.84], "O38": [9.59, 8.81, 1.29], "O40": [8.41, 10.5, 9.08], "O42": [8.84, 7.43, 10.19], "O47": [4.9, 6.13, 3.36], "O48": [1.16, 9.46, 3.75], "O49": [3.07, 8.1, 9.11], "O52": [6.41, 4.54, 4.93], "O53": [10.32, 2.96, 7.73], "O54": [4.71, -0.04, 0.98], "O55": [0.7, 8.52, 1.17], "O58": [3.84, 9.13, 2.14], "O60": [11.24, 0.41, 1.3], "O62": [2.81, 4.62, 4.27], "O64": [3.11, 1.87, 7.31], "O65": [8.78, 5.47, 4.21], "O67": [1.78, 4.86, 7.21], "O68": [8.16, 4.95, 0.05], "O69": [8.61, 10.42, 3.55], "O71": [0.74, 1.93, 8.85], "O72": [9.82, 1.53, 9.92], "O73": [8.69, 0.14, 5.91], "O74": [10.5, 9.02, 8.84], "O75": [10.86, 3.97, 10.1], "O76": [2.86, 1.08, 11.18], "O78": [10.68, 2.23, 3.42], "O80": [7.43, 9.03, 11.56], "O81": [8.49, 11.25, 0.84], "O83": [8.1, 1.41, 3.38], "O86": [8.61, 2.35, 0.91], "O87": [6.24, 2.37, 8.07], "O89": [7.78, 4.72, 7.17], "O90": [1.98, 1.13, 2.92], "Si94": [11.12, 3.66, 2.72], "Si95": [10.78, 7.71, 1.65], "Si96": [8.42, 3.92, 1.28], "Si97": [6.0, 2.18, 9.65], "Si99": [4.6, 10.49, 2.49], "Si104": [4.17, 0.21, 10.9], "Si105": [8.71, 1.37, 11.08], "Si107": [10.86, 2.59, 9.25], "Nb108": [9.53, 4.65, 6.95]}}, {"charge": "−1", "unpaired_electrons": 2, "carriers": "on or beside the defect", "lowest_of_the_charges_tried_at_fermi_levels": "above 4.70 eV", "formation_energy_in_r2scan_ev": 5.3, "correction_included_in_hse06_ev": 0.02, "bonds_of_the_added_Nb": "O at 1.84, O at 1.98, O at 2.07, O at 2.12 Å", "atoms_with_most_spin": [{"atom": "Nb108", "spin": 1.49}], "other_minima": [{"uncorrected_energy_over_this_in_hse06_ev": 0.24, "unpaired_electrons": 0}, {"uncorrected_energy_over_this_in_hse06_ev": 0.3, "unpaired_electrons": 2}], "unpaired_electrons_tried_in_either_method": [0, 2], "starts": {"HSE06": 3, "r²SCAN": 16}, "largest_force_ev_per_angstrom": 0.019, "relaxed_positions_of_atoms_that_moved_over_0.15_angstrom": {"Hf4": [7.83, 3.19, 4.34], "Hf6": [2.01, 8.27, 2.48], "Hf7": [10.52, 1.63, 6.0], "Hf10": [7.18, 0.02, 4.76], "Hf13": [2.55, 6.18, 8.59], "Hf15": [5.65, 5.38, 6.85], "O21": [4.75, 5.51, 8.67], "O22": [7.25, 1.82, 10.6], "O23": [6.08, 10.16, 3.01], "O28": [11.26, 9.44, 6.34], "O29": [9.12, 3.1, 5.83], "O30": [6.56, 1.91, 5.29], "O31": [7.41, 4.24, 2.55], "O33": [4.5, 3.83, 6.38], "O35": [9.96, 5.95, 7.97], "O36": [3.94, 11.18, 3.82], "O39": [0.75, 3.36, 1.56], "O40": [8.6, 10.38, 9.24], "O41": [4.02, 6.65, 6.64], "O42": [8.56, 7.24, 9.9], "O43": [3.0, 5.18, 10.3], "O44": [3.8, 10.11, 10.6], "O45": [4.99, 0.91, 9.79], "O47": [4.94, 6.09, 3.49], "O48": [1.01, 9.55, 3.67], "O49": [3.04, 8.05, 9.17], "O51": [5.51, 6.01, 11.12], "O52": [6.59, 4.53, 5.09], "O53": [10.2, 2.7, 7.92], "O54": [4.69, -0.06, 1.02], "O58": [3.71, 9.15, 2.16], "O59": [7.3, 7.02, 1.99], "O62": [2.77, 4.65, 4.25], "O66": [5.21, 3.5, 10.4], "O67": [1.97, 4.81, 7.25], "O68": [8.12, 4.96, 0.07], "O69": [8.55, 10.42, 3.7], "O71": [0.73, 1.83, 9.01], "O72": [9.81, 1.43, 10.2], "O73": [8.68, 0.14, 6.06], "O74": [10.53, 8.79, 8.77], "O75": [10.84, 3.9, 10.17], "O76": [2.82, 0.95, 11.16], "O78": [10.24, 2.45, 3.53], "O79": [10.87, 11.53, 4.72], "O80": [7.52, 8.94, 11.55], "O81": [8.27, 11.4, 1.19], "O82": [11.06, 0.23, 7.37], "O83": [7.89, 1.36, 3.42], "O85": [9.96, 4.46, 1.81], "O86": [8.63, 2.44, 1.05], "O89": [7.27, 4.99, 7.94], "O90": [1.98, 1.08, 2.92], "Si94": [11.03, 3.71, 2.78], "Si96": [8.48, 4.03, 1.33], "Si99": [4.56, 10.45, 2.53], "Si101": [4.61, 5.01, 10.21], "Si104": [4.17, 0.14, 10.92], "Si105": [8.63, 1.42, 11.29], "Si107": [10.81, 2.46, 9.43], "Nb108": [8.93, 4.33, 7.48]}}]}